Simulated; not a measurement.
{"formula": "Cu5AgAl6", "space_group": "P2/m", "property": "orbital make-up of the electronic states", "method": {"name": "r²SCAN, with Löwdin's projections of the states", "program": "our DFT code", "known_error": "In our tests on 61 crystals, our DFT code and VASP agreed within 0.05 eV on a centre and 1 point on a share nine times in ten, but another choice of orbitals often changes a share by 10 to 60% of itself, and typically moves a centre by 0.1 eV, or by 0.3 for an early metal's d and 0.7 for a metal's p."}, "notes": ["Our DFT code projects the states on free atoms' orbitals, made orthogonal by Löwdin's method, and our own script averages over energy, so counts and shares are approximate.", "A shell's centre is the mean energy of the middle 80% of its filled states, over all its element's atoms, and its marks are the means around their 10% and 90% points. Its count includes its share of the bonds, so a formally empty shell has one too.", "Energies are from the Fermi level, and states are counted down to −12 eV, or −17 for Al 3p. A shell may have gaps between its marks, so its centre is a mean and needn't be a level. Weight in a distant band can pull a mark far out, and the centre too.", "Densities of states are of both spins, and are converged to about 5%, except beside narrow peaks and in dips. Those at the Fermi level are averaged over about 0.1 eV, so beside a steep edge they take in its tail."], "caution": "Some of these results are doubtful; see the notes after them.", "values": {"filled_shells": {"Cu 3d": {"electrons_per_atom": 9.7, "centre_eV": -4.29, "lower_mark_eV": -5.4, "upper_mark_eV": -3.3}, "Ag 4d": {"electrons_per_atom": 9.7, "centre_eV": -6.89, "lower_mark_eV": -7.9, "upper_mark_eV": -4.9}, "Al 3p": {"electrons_per_atom": 2.6, "centre_eV": -4.72, "lower_mark_eV": -8.9, "upper_mark_eV": -1.2}}, "states_at_the_fermi_level_per_eV_per_atom": 0.23, "mean_states_per_eV_per_atom_in_ranges_from_the_fermi_level": {"−1.5 to 0 eV": 0.22, "−0.3 to 0 eV": 0.2, "0 to 0.3 eV": 0.27, "0 to 1.5 eV": 0.35}, "shares_at_the_fermi_level_percent": {"Al 3p": 32, "Cu 3d": 14, "Ag 4d": 2, "the rest": 52}, "states_at_the_fermi_level_per_eV_per_atom_of_its_element": {"Cu 3d": 0.074, "Ag 4d": 0.06, "Al 3p": 0.14}}, "structure": {"cell": {"a": 4.529, "b": 5.548, "c": 6.664, "beta": 103.26}, "sites": [["Cu", "1a", 0, 0, 0], ["Cu", "2m", 0.2448, 0, 0.6712], ["Cu", "2n", 0.2548, 0.5, 0.6647], ["Ag", "1b", 0, 0.5, 0], ["Al", "2j", 0.5, 0.2417, 0], ["Al", "4o", 0.2441, 0.2459, 0.3442]], "relaxed_in": "r²SCAN", "starting_structure": "a calculated one from the Alexandria database"}, "ground_state": {"method": "r²SCAN", "program": "our DFT code", "energy_above_hull_meV_per_atom": 84, "magnetic_order": "none"}, "notes_on_the_results": {"notes": ["Within 1.5 eV of the Fermi level the density of states, per eV and atom and averaged over about 0.1 eV, is highest (0.42) at +0.90 eV. Within 1.5 eV of the Fermi level it is lowest (0.19) at −0.80 eV.", "The rest of the states lies in shells that aren't named, such as most elements' outer s, or in no orbital, as between the atoms. At the Fermi level it is so large that the named shells are a poor description. Most metals' empty p shells aren't projected on, so their neighbours' counts and shares take in part of that weight.", "The remaining notes are on the crystal's structure and ground state.", "The crystal's relaxation moved far from the starting structure."]}, "run_times": {"this_property": ["Our DFT code, r²SCAN single point with density of states (12 atoms, 336 k-points, 1,800-point k-mesh for the density of states): 37 s on 16 vCPUs (AMD EPYC)."]}}